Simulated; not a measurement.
{"material": "amorphous Hf₃₄Si₃₄Ta₃₂ oxide", "family": "amorphous high-κ oxides", "design": {"base": "Hf", "second": "Ta", "second_percent": 32, "third": "Si", "third_percent": 34, "fourth": null, "fourth_percent": 0, "nitrogen": 0}, "nominal_atomic_percent": {"Hf": 10.76, "O": 68.35, "Si": 10.76, "Ta": 10.13}, "method": "One cell of this glass, which learned potentials quenched from the melt and DFT then relaxed. One cell's values scatter about the glass's. Springs kept the hot anions from pairing. So fast a quench leaves more disorder than a real glass has, and the composition may really crystallise or unmix. VASP then calculated the cells in r²SCAN+rVV10 at one k-point, without spin. A cell counts as relaxed if no force is over 0.15 eV/Å. A learned potential proposes how the ions follow a strain or a field, and directions in which it slides are pinned. That can leave one cell's modulus a fifth too high. The moduli are Voigt's averages, an upper bound. Neighbours are counted within 1.32 times the cation's usual distance to its three nearest anions, and their means are over the cations. The mean bond length averages each kind of bond's median. The formation energy is from the elements' crystals and molecules, whose runs had their own cutoff and k-meshes, with no correction. The electrons' responses are plain r²SCAN's. The spectrum is of independent electrons on a finer mesh, with the empty bands raised by HSE06's shift. Tauc's line is fitted where α is 30,000 to 200,000 per cm, and no gap is given where it ends well below the cells' lowest transitions. The index is at 633 nm, from ε∞ in a finite field, with that spectrum's dispersion.", "check_against_measurements": {"summary": "Against measurements on dense films and bulk glasses of oxides and oxynitrides, this method's mean error, and its root-mean-square error in a change, were: density 1% low and 5% (45 cases); Young's modulus 18% low and 21% (29 cases); index 1% high and 3% (34 cases); dielectric constant κ 3% low and 37% (76 cases); Tauc gap 13% low and 23% (31 cases, and 1 with no value). Over amorphous materials of all sorts, they were 1% high and 2% for 50 bond lengths, and 1% high and 13% for 53 coordination numbers. No formation energy or thermal conductivity was compared.", "properties": {"density": {"bar": "met", "least_change_taken_as_resolved": "12%"}, "Young's modulus": {"bar": "missed, with an error in a change of 21% (23% among films), against a bar of 11% and 64% for predicting no change", "least_change_taken_as_resolved": "26%"}, "refractive index": {"bar": "missed, with an error in a change of 4.1% among films, against a bar of 3.5% and 19% for predicting no change", "least_change_taken_as_resolved": "7%"}, "dielectric constant κ": {"bar": "missed, with an error in a change of 37% (45% among films), against a bar of 15% and 90% for predicting no change", "least_change_taken_as_resolved": "57%"}, "Tauc gap": {"bar": "missed, with an error in a change of 23%, against a bar of 9% and 39% for predicting no change", "least_change_taken_as_resolved": "26%"}, "mean bond length": {"bar": "missed, with an error in a change of 2.7% among films, against a bar of 2% and 22% for predicting no change", "least_change_taken_as_resolved": "4%"}, "mean coordination number": {"bar": "missed, with an error in a change of 13% (15% among films), against a bar of 10% and 69% for predicting no change", "least_change_taken_as_resolved": "17%"}}}, "atoms_in_the_cell": {"Hf": 11, "O": 67, "Si": 10, "Ta": 10}, "density_g_per_cm3": 6.245, "youngs_modulus_gpa": 80.005, "mean_coordination": 5.194, "mean_bond_length_angstrom": 1.921, "formation_energy_ev_per_atom": -3.206, "bulk_modulus_gpa": 54.844, "shear_modulus_gpa": 31.827, "failures": [], "structure_from_the_learned_potential": {"cubic_cell_side_angstrom": 11.158, "positions_angstrom": {"Hf": [[7.668, 1.347, 10.01], [11.024, 2.583, 3.231], [3.832, 3.034, 2.29], [4.726, 9.051, 1.388], [1.412, 5.432, 3.073], [9.538, 5.38, 1.694], [10.473, 1.727, 8.257], [3.356, 6.062, 0.571], [2.363, 4.644, 9.142], [10.016, 8.2, 3.823], [5.13, 9.549, 6.615]], "O": [[1.92, 6.441, 9.894], [6.712, 2.576, 6.283], [4.727, 10.867, 0.738], [4.985, 4.431, 5.728], [3.064, 0.753, 10.12], [7.86, 4.656, 5.28], [0.264, 1.783, 1.234], [5.724, 0.977, 9.858], [4.377, 3.631, 8.223], [3.875, 1.499, 3.489], [10.253, 8.644, 5.705], [4.316, 2.338, 0.536], [3.587, 9.35, 2.944], [5.126, 6.65, 1.418], [8.244, 8.158, 9.337], [8.175, 7.512, 3.975], [7.572, 1.987, 0.774], [9.124, 3.562, 2.862], [6.955, 3.275, 9.737], [5.877, 8.907, 8.337], [11.005, 4.321, 4.557], [5.667, 3.547, 2.8], [0.71, 3.324, 9.136], [1.94, 3.11, 3.357], [6.39, 11.156, 6.625], [3.728, 10.678, 7.599], [1.553, 6.784, 1.362], [1.943, 4.046, 11.133], [10.072, 10.66, 0.057], [10.133, 6.229, 6.694], [8.268, 1.45, 8.019], [6.246, 8.494, 10.974], [3.235, 4.992, 2.251], [10.039, 4.702, 11.025], [1.509, 8.708, 4.381], [3.665, 8.243, 6.008], [3.437, 8.097, 0.163], [8.682, 0.882, 5.532], [6.74, 5.976, 10.246], [1.259, 7.511, 6.721], [1.157, 0.931, 7.867], [1.418, 9.832, 0.752], [6.498, 8.59, 2.338], [1.737, 9.294, 9.345], [8.234, 10.028, 3.808], [10.509, 9.46, 2.455], [7.749, 10.419, 9.874], [2.251, 6.289, 4.612], [6.108, 8.922, 4.994], [2.852, 10.832, 5.113], [10.123, 10.9, 8.574], [1.513, 11.145, 3.042], [8.71, 7.165, 1.189], [9.864, 2.114, 10.112], [10.674, 6.453, 3.128], [0.552, 1.705, 4.927], [7.509, 4.96, 1.497], [9.888, 0.806, 3.08], [10.731, 8.195, 10.804], [2.544, 4.856, 7.133], [10.547, 8.337, 8.306], [6.682, 5.008, 7.539], [3.191, 2.515, 6.084], [0.172, 4.222, 1.874], [7.374, 1.441, 3.418], [4.206, 5.109, 10.152], [9.944, 3.297, 6.996]], "Si": [[7.143, 8.749, 3.82], [6.547, 4.163, 6.14], [10.839, 7.738, 6.888], [4.509, 0.951, 10.898], [6.89, 9.013, 9.565], [2.376, 9.964, 3.789], [2.283, 7.661, 5.473], [8.549, 0.46, 3.961], [3.769, 3.898, 6.702], [7.46, 1.166, 6.612]], "Ta": [[6.917, 6.796, 0.773], [7.356, 2.986, 2.285], [2.345, 10.944, 8.699], [9.712, 4.652, 5.833], [0.055, 10.879, 1.521], [9.691, 9.428, 9.635], [1.407, 8.137, 10.917], [0.139, 3.32, 11.06], [2.42, 1.501, 4.714], [5.907, 4.607, 9.213]]}}, "structure_relaxed_by_dft": {"cubic_cell_side_angstrom": 11.087, "positions_angstrom": {"Hf": [[7.659, 1.336, 9.964], [10.989, 2.55, 3.233], [3.846, 2.979, 2.346], [4.688, 8.964, 1.369], [1.388, 5.451, 3.056], [9.485, 5.381, 1.712], [10.427, 1.762, 8.171], [3.286, 5.986, 0.57], [2.376, 4.609, 9.041], [9.964, 8.206, 3.863], [5.064, 9.515, 6.546]], "O": [[1.89, 6.416, 9.789], [6.665, 2.57, 6.239], [4.633, 10.79, 0.739], [4.927, 4.412, 5.638], [3.02, 0.825, 10.047], [7.782, 4.619, 5.146], [0.291, 1.781, 1.21], [5.706, 0.969, 9.816], [4.336, 3.634, 8.148], [3.918, 1.421, 3.512], [10.169, 8.689, 5.744], [4.327, 2.347, 0.57], [3.533, 9.182, 2.929], [5.055, 6.619, 1.419], [8.175, 8.072, 9.274], [8.133, 7.421, 4.0], [7.535, 2.02, 0.778], [9.089, 3.549, 2.901], [6.919, 3.239, 9.627], [5.799, 8.816, 8.245], [11.02, 4.294, 4.519], [5.654, 3.552, 2.891], [0.722, 3.293, 9.058], [1.954, 2.96, 3.327], [6.366, 11.077, 6.573], [3.762, 10.728, 7.557], [1.51, 6.743, 1.364], [1.946, 4.08, 11.037], [9.851, 10.633, 0.134], [9.979, 6.236, 6.598], [8.246, 1.435, 7.966], [6.164, 8.441, 10.885], [3.19, 4.918, 2.249], [9.963, 4.71, 10.966], [1.457, 8.594, 4.39], [3.618, 8.158, 6.052], [3.372, 8.037, 0.164], [8.651, 0.871, 5.491], [6.725, 5.945, 10.189], [1.206, 7.392, 6.702], [1.162, 0.962, 7.722], [1.415, 9.883, 0.608], [6.481, 8.504, 2.301], [1.784, 9.224, 9.187], [8.233, 9.911, 3.78], [10.547, 9.365, 2.449], [7.668, 10.34, 9.758], [2.309, 6.205, 4.605], [6.03, 8.88, 4.922], [2.885, 10.668, 5.104], [10.124, 10.859, 8.606], [1.519, 11.046, 3.052], [8.661, 7.153, 1.198], [9.815, 2.133, 10.043], [10.579, 6.427, 3.18], [0.534, 1.662, 4.935], [7.458, 4.951, 1.537], [9.843, 0.788, 3.047], [10.656, 8.195, 10.808], [2.478, 4.801, 7.028], [10.487, 8.252, 8.329], [6.637, 5.016, 7.44], [3.194, 2.451, 6.054], [0.188, 4.203, 1.871], [7.312, 1.379, 3.385], [4.19, 5.101, 10.063], [9.839, 3.328, 6.918]], "Si": [[7.104, 8.65, 3.797], [6.494, 4.154, 6.049], [10.728, 7.705, 6.882], [4.473, 0.962, 10.833], [6.816, 8.931, 9.469], [2.35, 9.833, 3.782], [2.258, 7.552, 5.486], [8.512, 0.431, 3.927], [3.73, 3.864, 6.62], [7.425, 1.168, 6.567]], "Ta": [[6.862, 6.761, 0.799], [7.322, 2.978, 2.32], [2.336, 10.932, 8.612], [9.638, 4.654, 5.713], [0.055, 10.823, 1.484], [9.596, 9.375, 9.624], [1.419, 8.115, 10.74], [0.136, 3.326, 10.99], [2.411, 1.418, 4.7], [5.892, 4.604, 9.13]]}}, "run_times": ["melt and quench on the learned potential PET-MAD-S 1.6 (with VASP's single points, to correct its pressure), 6 runs (98 to 101 atoms): 6,424 to 7,470 s each on 4 vCPUs (AMD EPYC).", "r²SCAN+rVV10 relaxation in VASP, 6 runs (98 to 101 atoms): 354 to 1,588 s each on 16 vCPUs (AMD EPYC, Intel Xeon).", "r²SCAN response to a field in VASP, 4 runs (101 atoms): 2,383 to 4,341 s each on 16 vCPUs (AMD EPYC).", "r²SCAN+rVV10 force constants in VASP, 4 runs (101 atoms): 590 to 1,365 s each on 16 vCPUs (AMD EPYC, Intel Xeon).", "r²SCAN+rVV10 elastic constants in VASP, 6 runs (98 to 101 atoms): 828 to 1,387 s each on 16 vCPUs (AMD EPYC, Intel Xeon).", "HSE06 levels in VASP, 4 runs (101 atoms): 195 to 306 s each on 16 vCPUs (AMD EPYC, Intel Xeon).", "r²SCAN optical spectrum in VASP, 4 runs (101 atoms): 444 to 846 s each on 16 vCPUs (AMD EPYC, Intel Xeon).", "r²SCAN response to a field in VASP (again, by damped steps, as the Born charges had missed their sum rule) (101 atoms): 1,641 s on 16 vCPUs (Intel Xeon)."]}